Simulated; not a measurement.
{"material": "YSi2", "space_group": "P6/mmm (191)", "method": "Plane-wave PAW DFT in our DFT code, on a perfect, fully ordered crystal, which may really be disordered, or stable only at another pressure or temperature. The main method, r²SCAN, relaxed it at 0 K within its space group, and searched its primitive cell for a lower electronic or magnetic state. Its Fermi surface is in r²SCAN, PBEsol, LAK (the meta-GGA of Lebeda, Aschebrock and Kümmel), HSE06 and r²SCAN with spin–orbit coupling, all from that structure and any moments, with no further search. Spin–orbit coupling is left out unless it's named. The interpolated bands were cut into sheets at a row of energies, for a thermal mean at 295 K, and Chambers's formula was summed over the electrons' semiclassical orbits on them, without magnetic breakdown. Except in any section on phonons, the scattering isn't calculated. Every state is assumed to have either the same mean free path λ or the same relaxation time, whose size then cancels from the weak-field Hall coefficient. In PBEsol and r²SCAN with spin–orbit coupling the sheets are the program's coarser ones, since the run with the usual ones failed. The Hall tensors for assumed scattering in PBEsol and r²SCAN with spin–orbit coupling, at 295 K, and any bands' parts of them, come instead from further runs, in which our own code summed the weak-field limit of Chambers's formula over the sheets' triangles, with no orbits. Those sheets were cut at the usual accuracy, though in PBEsol and r²SCAN with spin–orbit coupling without the program's optional refinement.", "definitions": "The Hall tensor R is that of E = (R B) × J, and is negative for electrons. Its mean is a third of its trace. The Hall density is 1/|eR|, from that mean, and counts the carriers only for a single round pocket. ρλ is the resistivity times an equal path, and its mean is that of the mean conductivity. The Hall mobility is the size of the mean R over the mean resistivity, so in an anisotropic metal it mixes directions. It's left out where the anisotropy is extreme, or puts it above the mobility for every choice of axes. The ballistic conductance is per area of the named plane. x lies along a, y in the plane of a and b, and z at right angles to both.", "tests": "Our tests, as shares of a Hall tensor's largest component (or of 0.5e-10 m³/C, if that is more), for assumed scattering: in the main method, finer meshes and sheets moved about 4,000 metals' tensors at 0 K by a median 0.3%, about one in 100 by over 10%, and the worst by 56%. Our own sum over the triangles stands in for the orbits where the usual sheets failed, where ρλ differs over tenfold between directions, or where the tensors at 0 and 295 K lie very far apart. In PBEsol, VASP with BoltzTraP2 repeated 131 cells of up to 8 atoms within a median 2.5% for equal paths and 5% for equal times, though a tenth were over about 20% off, and the worst 73%. The finer settings moved the mean transverse magnetoresistance at 100 T nm by a median 0.3% of itself and up to 20%, where it's over 0.001%. HSE06's k-mesh is twice as coarse as the others', and neither it nor the phonons' meshes were tested.", "lab_check": "Our Hall coefficients missed their lab check, which was fixed beforehand for equal paths. In 15 nonmagnetic compounds at room temperature, two of them silicides and none an aluminide, the main method's differed from the measured ones by a median 59%, with one sign wrong, and 5 of 14 elements' signs were wrong too. For equal times the compounds' differed by 57%, with no sign wrong. With the phonons' own scattering they differed by 39%, with no sign wrong, in the 14 that gave a value. Most of the measurements are of films or were read off figures, and three doubtful ones were left out. Other studies of three of our worst misses, which we looked for only afterwards, differ from those used by up to tenfold and lie nearer to ours, so these figures may overstate our errors up to twofold.", "series": ["The Si–Y system: Hall coefficients", "Crystals in P6/mmm with 1 Y and 2 X in the primitive cell: Hall coefficients"], "doubts": ["Some of these results are doubtful; see the notes after them."], "with_the_phonons'_scattering": {"method": "The linearised Boltzmann equation was solved at 295 K, at each functional's own 0 K lattice and without spin–orbit coupling, with harmonic phonons and their couplings from density-functional perturbation theory. It leaves out thermal expansion, anharmonicity, defects and all other scattering. The mean free path is ρλ over the resistivity, averaged over three axes.", "no_result": {"r²SCAN": "Its harmonic phonons have imaginary modes, of up to 2.7i meV, beside which the scattering has no converged value.", "PBEsol": "Its harmonic phonons have imaginary modes, of up to 1.5i meV, beside which the scattering has no converged value.", "RPBE": "Its harmonic phonons have imaginary modes, of up to 5.3i meV, beside which the scattering has no converged value."}}, "Hall_coefficient_at_295_K_for_assumed_scattering_1e-10_m3_C": {"r²SCAN": {"equal_mean_free_paths": {"field along a": -0.304, "field along c": 0.819, "mean": 0.07}, "equal_relaxation_times": {"field along a": -0.769, "field along c": 0.462, "mean": -0.359}}, "PBEsol": {"equal_mean_free_paths": {"field along a": -0.31, "field along c": 0.698, "mean": 0.026}, "equal_relaxation_times": {"field along a": -0.88, "field along c": 0.23, "mean": -0.51}}, "LAK": {"equal_mean_free_paths": {"field along a": 0.015, "field along c": 1.26, "mean": 0.431}, "equal_relaxation_times": {"field along a": -0.544, "field along c": 0.771, "mean": -0.106}}, "HSE06": {"equal_mean_free_paths": {"field along a": -0.021, "field along c": 1.03, "mean": 0.331}, "equal_relaxation_times": {"field along a": -0.586, "field along c": 0.566, "mean": -0.202}}, "r²SCAN with spin–orbit coupling": {"equal_mean_free_paths": {"field along a": -0.304, "field along c": 0.821, "mean": 0.071}, "equal_relaxation_times": {"field along a": -0.774, "field along c": 0.456, "mean": -0.364}}}, "its_mean_for_equal_paths": {"sign": "It's within 0.05e-10 m³/C of zero in at least one method, so its sign is unsure.", "range_across_methods_1e-10_m3_C": 0.405, "as_percent_of_their_mean_size": 220.0, "equal_times_give_the_opposite_sign_in": ["r²SCAN", "LAK", "HSE06", "r²SCAN with spin–orbit coupling"]}, "by_band_in_r²SCAN_for_equal_paths": {"about": "The bands near the Fermi level, upwards in energy, but for those with next to no part. Two that a screw axis sticks together on a face of the zone count as one.", "bands": [{"percent_of_the_conductivity": 90.6, "part_of_the_mean_Hall_coefficient_1e-10_m3_C": 0.836}, {"percent_of_the_conductivity": 9.4, "part_of_the_mean_Hall_coefficient_1e-10_m3_C": -0.765}]}, "magnetoresistance": {"about": "The rise of the resistivity in a field, in % and to no finer than 0.001, for equal paths. It depends only on the field times the path. A mean is over fields and currents along x, y and z. These values have no lab check.", "transverse_mean": {"r²SCAN": {"100 T nm": 1.2, "1000 T nm": 35.0}, "PBEsol": {"100 T nm": 1.2, "1000 T nm": 36.0}, "LAK": {"100 T nm": 1.2, "1000 T nm": 34.0}, "HSE06": {"100 T nm": 1.2, "1000 T nm": 34.0}, "r²SCAN with spin–orbit coupling": {"100 T nm": 1.2, "1000 T nm": 35.0}}, "longitudinal_mean": {"r²SCAN": {"100 T nm": 0.87, "1000 T nm": 20.0}, "PBEsol": {"100 T nm": 0.87, "1000 T nm": 20.0}, "LAK": {"100 T nm": 0.8, "1000 T nm": 18.0}, "HSE06": {"100 T nm": 0.86, "1000 T nm": 19.0}, "r²SCAN with spin–orbit coupling": {"100 T nm": 0.85, "1000 T nm": 20.0}}, "in_r²SCAN_at_100_T_nm": {"field along x": {"current along x": 0.68, "current along y": 1.1, "current along z": 1.5}, "field along y": {"current along x": 1.1, "current along y": 0.67, "current along z": 1.5}, "field along z": {"current along x": 1.1, "current along y": 1.1, "current along z": 1.3}}}, "Fermi_surface": {"r²SCAN": {"rho_lambda_1e-16_ohm_m2": {"along a": 6.73, "along c": 12.9, "mean": 8.0}, "mean_speed_1e5_m_s": 8.15, "ballistic_conductance_1e15_S_m2": {"(0001)": 0.678, "(10-10)": 1.03, "(11-20)": 1.05, "(10-11)": 0.907}}, "PBEsol": {"rho_lambda_1e-16_ohm_m2": {"along a": 6.78, "along c": 12.2, "mean": 7.95}, "mean_speed_1e5_m_s": 7.63, "ballistic_conductance_1e15_S_m2": {"(0001)": 0.696, "(10-10)": 1.03, "(11-20)": 1.05, "(10-11)": 0.916}}, "LAK": {"rho_lambda_1e-16_ohm_m2": {"along a": 6.8, "along c": 13.0, "mean": 8.09}, "mean_speed_1e5_m_s": 8.26, "ballistic_conductance_1e15_S_m2": {"(0001)": 0.674, "(10-10)": 1.02, "(11-20)": 1.04, "(10-11)": 0.896}}, "HSE06": {"rho_lambda_1e-16_ohm_m2": {"along a": 6.71, "along c": 12.9, "mean": 7.99}, "mean_speed_1e5_m_s": 8.94, "ballistic_conductance_1e15_S_m2": {"(0001)": 0.678, "(10-10)": 1.03, "(11-20)": 1.05, "(10-11)": 0.908}}, "r²SCAN with spin–orbit coupling": {"rho_lambda_1e-16_ohm_m2": {"along a": 6.73, "along c": 12.9, "mean": 8.0}, "mean_speed_1e5_m_s": 8.12, "ballistic_conductance_1e15_S_m2": {"(0001)": 0.678, "(10-10)": 1.03, "(11-20)": 1.05, "(10-11)": 0.907}}}, "at_0_K": {"Hall_coefficient_1e-10_m3_C": {"r²SCAN": {"equal_mean_free_paths": {"field along a": -0.246, "field along c": 0.852, "mean": 0.12}, "equal_relaxation_times": {"field along a": -0.756, "field along c": 0.47, "mean": -0.347}}}, "largest_change_of_a_component_with_finer_meshes_and_sheets_in_r²SCAN": {"equal_mean_free_paths": {"1e-10_m3_C": 0.002, "percent_of_the_largest_component": 0.2}, "equal_relaxation_times": {"1e-10_m3_C": 0.002, "percent_of_the_largest_component": 0.2}}}, "copper_calculated_likewise": {"Hall_coefficient_at_295_K_1e-10_m3_C": {"with_the_phonons'_scattering": {"r²SCAN": -0.399, "PBEsol": -0.389, "RPBE": -0.477}, "equal_mean_free_paths": {"r²SCAN": -0.357, "PBEsol": -0.358, "LAK": -0.35, "HSE06": -0.375}, "equal_relaxation_times": {"r²SCAN": -0.452, "PBEsol": -0.453, "LAK": -0.444, "HSE06": -0.472}}, "transverse_magnetoresistance_at_100_T_nm_percent": {"r²SCAN": 0.027, "PBEsol": 0.027, "LAK": 0.027, "HSE06": 0.028}}, "structure_in_r²SCAN": {"conventional_cell": {"lengths_A": [4.068, 4.068, 3.9977], "angles_deg": [90.0, 90.0, 120.0]}, "primitive_vectors_A": [[4.068, 0.0, 0.0], [-2.034, 3.523, 0.0], [0.0, 0.0, 3.9977]], "fractional_sites": [["Y", 0.0, 0.0, 0.0], ["Si", 0.3333, 0.6667, 0.5], ["Si", 0.6667, 0.3333, 0.5]]}, "notes_on_the_results": {"doubts": ["Its lattice has imaginary harmonic phonons at 295 K in r²SCAN, PBEsol and RPBE, of up to 5.3i meV. Whether the real crystal keeps this structure wasn't calculated. In r²SCAN, PBEsol and RPBE the program warned that its phonons hadn't converged with their meshes.", "The mean Hall coefficient's sign depends on the scattering: r²SCAN's for equal paths is the opposite of that for equal times, and so may be wrong.", "In r²SCAN its bands' parts of the mean Hall coefficient for equal paths nearly cancel, so unequal scattering could change even its sign."]}, "run_times": ["r²SCAN relaxation of the crystal, with a search for lower electronic states, in our DFT code (3 atoms): 16 s on 32 vCPUs (AMD EPYC).", "r²SCAN Fermi sheets at 295 K, with their orbits in a magnetic field, in our DFT code (3 atoms): 419 s on 16 vCPUs (AMD EPYC).", "r²SCAN Fermi sheets at 0 K, with their orbits in a magnetic field, in our DFT code, 2 runs (3 atoms): 47 to 48 s each on 16 vCPUs (AMD EPYC 9755, Intel Xeon).", "PBEsol Fermi sheets at 295 K, with their orbits in a magnetic field, in our DFT code, in which at least one calculation stopped for want of memory: 56 s on 16 vCPUs (AMD EPYC).", "PBEsol Fermi sheets at 295 K, with their orbits in a magnetic field, in our DFT code (3 atoms): 49 s on 16 vCPUs (Intel Xeon).", "LAK Fermi sheets at 295 K, with their orbits in a magnetic field, in our DFT code (3 atoms): 298 s on 16 vCPUs (Intel Xeon).", "HSE06 Fermi sheets at 295 K, with their orbits in a magnetic field, in our DFT code (3 atoms): 412 s on 16 vCPUs (Intel Xeon).", "r²SCAN with spin–orbit coupling Fermi sheets at 295 K, with their orbits in a magnetic field, in our DFT code, in which at least one calculation stopped for want of memory: 43 s on 16 vCPUs (Intel Xeon).", "r²SCAN with spin–orbit coupling Fermi sheets at 295 K, with their orbits in a magnetic field, in our DFT code (3 atoms): 21 s on 16 vCPUs (AMD EPYC 9R45).", "r²SCAN phonons and their Hall coefficient, in our DFT code (3 atoms): 445 s on 32 vCPUs (Intel Xeon).", "PBEsol relaxation of the crystal, with a search for lower electronic states, in our DFT code (3 atoms): 56 s on 32 vCPUs (Intel Xeon).", "PBEsol phonons and their Hall coefficient, in our DFT code (3 atoms): 461 s on 32 vCPUs (Intel Xeon).", "RPBE relaxation of the crystal, with a search for lower electronic states, in our DFT code (3 atoms): 48 s on 32 vCPUs (Intel Xeon).", "RPBE phonons and their Hall coefficient, in our DFT code (3 atoms): 279 s on 32 vCPUs (AMD EPYC).", "PBEsol Fermi sheets at 295 K, for the sum over their triangles, in our DFT code (3 atoms): 45 s on 16 vCPUs (Intel Xeon).", "r²SCAN with spin–orbit coupling Fermi sheets at 295 K, for the sum over their triangles, in our DFT code (3 atoms): 27 s on 16 vCPUs (AMD EPYC)."]}